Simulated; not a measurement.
{"material": "amorphous Sb₁₈Ge₅S₅₈Te₁₉", "nominal_atomic_percent": {"Ge": 5.0, "S": 58.0, "Sb": 18.0, "Te": 19.0}, "how_its_cells_were_made": "A learned potential (a NEP) cooled 6 melts of about 100 atoms (starting temperature 1200 K) at 0.7 K/ps, under 0.3 GPa, and another, PET-MAD, annealed them. VASP, in r²SCAN+rVV10 without spin, then relaxed each glass's atoms and volume at 0 K. The melts were cooled under a load, which was chosen to bring six trial glasses near their measured densities. So fast a quench leaves more disorder than a real glass has, and the composition may really crystallise or unmix.", "cell": "Number 4 of 6. One cell's values scatter about the glass's.", "atoms_in_the_cell": {"Ge": 5, "S": 58, "Sb": 18, "Te": 19}, "structure": {"method": "A learned potential's quench, last relaxed in r²SCAN+rVV10 by our DFT code.", "cubic_cell_side_angstrom": 14.114, "positions_angstrom": {"Ge": [[6.65, 9.19, 2.9], [12.31, 3.3, 2.98], [4.56, 12.61, 13.35], [0.67, 1.49, 4.73], [0.89, 2.83, 9.88]], "S": [[0.8, 6.28, 1.24], [13.84, 3.54, 4.58], [7.85, 1.39, 4.99], [10.28, 9.5, 4.9], [4.66, 1.38, 2.07], [12.04, 9.93, 1.15], [13.05, 3.44, 0.87], [10.52, 7.89, 6.11], [2.25, 1.48, 6.25], [11.55, 8.31, 9.79], [10.26, 12.72, 4.72], [5.44, 10.35, 8.58], [13.64, 2.98, 11.61], [10.86, 5.05, 3.21], [2.59, 12.9, 0.19], [8.21, 7.06, 9.05], [1.6, 12.33, 7.98], [2.12, 1.0, 9.92], [13.36, 0.02, 5.71], [8.3, 9.52, 1.38], [3.38, 4.61, 7.1], [1.34, 11.83, 11.26], [4.64, 9.47, 1.97], [1.78, 7.54, 6.19], [9.47, 13.58, 0.8], [5.05, 0.2, 12.05], [5.31, 4.47, 1.26], [2.85, 2.68, 13.35], [13.4, 7.89, 3.92], [7.04, 7.11, 3.59], [1.11, 0.91, 2.59], [1.23, 7.99, 0.23], [7.62, 3.18, 10.13], [9.99, 4.76, 13.5], [0.98, 11.04, 2.48], [9.57, 7.94, 1.76], [11.89, 2.93, 8.49], [13.32, 5.93, 7.36], [10.73, 1.36, 12.33], [9.04, 7.97, 12.45], [8.63, 10.49, 10.27], [9.47, 4.28, 4.51], [11.36, 1.32, 3.01], [4.92, 13.56, 5.42], [13.82, 2.72, 7.94], [4.71, 10.89, 11.89], [0.55, 8.88, 9.15], [6.78, 10.42, 4.81], [2.21, 4.57, 10.22], [12.84, 13.87, 10.38], [4.68, 6.41, 1.22], [3.66, 7.33, 9.67], [7.33, 2.03, 13.71], [6.25, 12.5, 0.67], [5.47, 7.68, 6.73], [5.1, 1.43, 8.07], [13.1, 13.41, 0.24], [6.91, 4.37, 6.62]], "Sb": [[13.08, 8.19, 6.37], [5.27, 5.7, 8.31], [1.36, 4.52, 12.57], [3.16, 13.6, 2.58], [11.08, 13.15, 13.0], [0.72, 0.11, 11.85], [12.85, 10.24, 3.44], [13.81, 11.64, 9.49], [9.68, 2.12, 0.35], [4.51, 2.75, 5.98], [3.14, 3.24, 1.6], [10.2, 6.33, 10.34], [8.33, 6.37, 0.15], [7.06, 8.18, 10.98], [7.56, 13.8, 13.09], [14.06, 11.06, 0.26], [4.97, 6.48, 4.69], [11.04, 0.89, 5.44]], "Te": [[5.15, 12.35, 9.98], [8.34, 2.9, 7.88], [7.61, 13.2, 7.73], [2.67, 8.8, 8.04], [12.55, 5.75, 0.42], [10.13, 13.73, 8.6], [3.13, 8.55, 3.79], [12.43, 8.91, 11.96], [0.97, 8.03, 11.76], [10.72, 11.35, 6.65], [6.08, 5.49, 11.93], [5.11, 2.9, 9.96], [3.96, 6.89, 13.01], [6.99, 12.97, 4.44], [1.2, 11.78, 5.68], [7.91, 10.32, 8.09], [7.86, 2.94, 3.22], [11.04, 5.15, 7.61], [3.82, 10.95, 5.19]]}}, "density": {"method": "The volume that VASP's r²SCAN+rVV10 gave after the learned potential's quench.", "known_error": "It was about 4% under the measured density in 32 chalcogenide glasses and films.", "g_per_cm3": 4.04}, "thermal_conductivity": {"method": "Calculated by the harmonic theory of Allen and Feldman, in r²SCAN+rVV10 without spin, by our plane-wave PAW DFT code. That relaxed the cell's atoms again at its volume, to 0.003 eV/Å, and found its force constants by perturbation theory, at 300 eV and Γ. They were interpolated to 4×4×4 wavevectors. The long-ranged forces of the Born charges are left out in this cell, where the filled and empty levels at that k-point, which may be a defect's, lie within 0.5 eV, and the levels there are smeared by 0.05 eV. A mode's diffusivity sums its couplings to the others by the heat flux, and we gave that sum's delta function a Gaussian's standard deviation of 0.46 meV, which is four spacings of the lower half of the modes. The modes have Bose–Einstein statistics, and the structure is frozen at every temperature. Anharmonicity, the long free paths of sound waves, any electrons' heat and a film's interfaces are left out.", "known_error": "It usually reads low, and it failed its check on changes. For about 35 chalcogenide glasses and films at room temperature, it gave a median of about 0.75 of the measured value, and 0.6 to 1.15 for eight in ten. Most bulk selenides read about 0.7, as did Ge₂Sb₂Te₅, the best-measured film, while one laboratory's films and two Te-rich glasses mostly read high. It followed the changes among bulk Ge–Ga–Se glasses, but among like tellurides it did worse than assuming none. Other temperatures are unchecked, and many such glasses soften or crystallise below 600 K.", "cautions": ["Some of these results are doubtful; see the notes after them."], "at_300_k_w_per_m_k": 0.181, "along_x_y_and_z_at_300_k_w_per_m_k": [0.191, 0.172, 0.18], "by_temperature_w_per_m_k": {"100 K": 0.16, "150 K": 0.172, "200 K": 0.177, "250 K": 0.179, "300 K": 0.181, "400 K": 0.183, "500 K": 0.183, "600 K": 0.184}, "notes_on_the_results": {"cautions": ["In this cell, some interpolated modes away from Γ are imaginary, and are left out."]}}, "run_times": ["r²SCAN+rVV10 relaxation, perturbation theory and Allen–Feldman sums in our DFT code (100 atoms): 610 s on 16 vCPUs (AMD EPYC)."]}